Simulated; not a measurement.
{"formula": "MnNi", "space_group": "P4/mmm", "property": "relaxed structure and ground state", "method": {"name": "revPBE+D3", "program": "dft", "in_general": "The crystal is relaxed with density functional theory in a plane-wave PAW code, using revPBE+D3, with spin. That is revPBE, a GGA functional, with the D3(BJ) correction for dispersion forces. DFT starts from a learned potential's guess (PET-MAD or PET-OMat) where that lies near the starting structure, and from the starting structure too where the guess goes far. A few collinear magnetic orders are tried wherever a moment survives, and the relaxation keeps the starting symmetry unless such an order lowers it. All this is at 0 K, for perfectly ordered crystals, without zero-point energy, spin–orbit coupling or a Hubbard U."}, "structure": {"cell": {"a": 2.516, "c": 3.549}, "sites": [["Mn", "1a", 0, 0, 0], ["Ni", "1d", 0.5, 0.5, 0.5]], "relaxed_in": "revPBE+D3", "starting_structure": "a calculated one from the Open Quantum Materials Database", "before_relaxation": {"space_group": "P4/mmm", "cell": {"a": 2.703, "c": 3.289}, "sites": [["Mn", "1a", 0, 0, 0], ["Ni", "1d", 0.5, 0.5, 0.5]]}}, "values": {"volume_Å3_per_atom": 11.24, "density_g_per_cm3": 8.4, "formation_energy_eV_per_atom": -0.162, "band_gap_eV": 0.0, "magnetic_order": "antiferromagnetic", "net_spin_moment_μB_per_formula_unit": 0.0, "largest_atomic_spin_moment_μB": 2.99}, "notes_on_the_results": {"notes": ["Relaxed MnNi: space group P4/mmm, 2 atoms in the primitive cell, 11.24 Å³ per atom, 8.40 g/cm³", "Neighbours: Mn has 8 Ni at 2.51 Å and 4 Mn at 2.52 Å [cuboctahedron]. Ni has 8 Mn at 2.51 Å and 4 Ni at 2.52 Å [cuboctahedron].", "DFT ends in this structure both from the starting structure and from a learned potential's guess.", "Formation energy: −0.162 eV per atom, from antiferromagnetic γ-Mn (space group I4/mmm, not its usual form) and ferromagnetic fcc Ni (space group Fm-3m).", "Magnetism: antiferromagnetic, with no net moment. Spins are opposed in all of the Mn–Mn pairs at 2.52 Å and in none at 3.56 Å. The spins form alternating (110) layers, 1.8 Å apart. The moments within atomic spheres, whose radii are about 0.4 of each atom's shortest bond and so grow with it, are Mn ±2.99 μB.", "This is the lowest state found from 19 collinear starts. On one structure from earlier in the search, far from the final one, rougher runs with fewer k-points give the states these energies in meV per Mn, by the share of Mn–Mn pairs that are opposed: this order (all at 2.52 Å and half at 3.08 Å), −239; all at 2.52 Å and none at 3.08 Å, −174; all at 2.52 Å and all at 3.08 Å, −151; parallel, 0. With each relaxed and with the full k-points, this state lies 321 meV per Mn below parallel spins. The list leaves out further states, from +25 up.", "Band gap (revPBE+D3): none, so it is a metal. Its electrons could fill whole bands, but these overlap the next by at least 1.70 eV. The density of states at the Fermi level, averaged over about 0.1 eV, is 0.21 per eV per atom."]}, "run_times": {"this_calculation": ["The learned potential PET-OMat, first guess at the structure, which DFT may not use (2 atoms): 12 s on 4 vCPUs (AMD EPYC).", "revPBE+D3 single point, 30 runs (spin-polarised): from 3 s (2 atoms, 320 k-points) to 11 s (8 atoms, 576 k-points, light settings) on 4 vCPUs (AMD EPYC), summing to 2.9 min.", "revPBE+D3 relaxation, 11 runs (spin-polarised): from 4 s (2 atoms, 1,400 k-points, 2 steps) to 32 s (2 atoms, 8,670 k-points, 7 steps) on 4 vCPUs (AMD EPYC), summing to 2.8 min.", "revPBE+D3 relaxation, 3 runs (4 atoms, spin-polarised): from 13 s to 49 s (both of those: 4,394 k-points, 5 steps) on 16 vCPUs, summing to 1.8 min.", "revPBE+D3 single point (2 atoms, 2,178 k-points, spin-polarised, light settings): 5 s on 4 vCPUs (AMD EPYC).", "revPBE+D3 single point with band energies (4 atoms, 4,394 k-points, bands at 398 k-points, spin-polarised): 17 s on 4 vCPUs (AMD EPYC).", "s-dftd3, D3 dispersion energies at several volumes (4 atoms): 1 s on 4 vCPUs (AMD EPYC).", "Together these used 53 vCPU-minutes."]}}